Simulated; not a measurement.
{"formula": "Ba8RhPt2In", "space_group": "P2/m", "property": "plasma frequency and Fermi velocity", "method": {"name": "r²SCAN", "program": "The DFT code and BoltzTraP2 26.3.1", "known_error": "In our tests on 28 metals, its plasma frequencies missed the measured ones by 13% in the median and were mostly too high, most of all in the magnets Fe and FeSn, at 1.7 and 2.6 times the measured."}, "notes": ["BoltzTraP2 interpolated the bands from 2107 irreducible k-points. The sums over the Fermi surface are at 300 K, without spin–orbit coupling. The plasma frequency is Drude's, unscreened. All electrons are taken to have one mean free path λ, which isn't calculated. Correlations that make electrons heavier are left out."], "values": {"plasma_frequency_eV": 1.62, "rms_fermi_velocity_1e5_m_per_s": 2.74, "resistivity_times_mean_free_path_1e-16_ohm_m2": 53.3, "lowest_plasma_frequency_eV": 1.46, "highest_plasma_frequency_eV": 1.83, "resistivity_times_mean_free_path_along_best_axis_1e-16_ohm_m2": 41.3, "resistivity_times_mean_free_path_along_worst_axis_1e-16_ohm_m2": 66.9}, "structure": {"cell": {"a": 7.565, "b": 9.728, "c": 7.587, "beta": 91.72}, "sites": [["Ba", "2m", 0.2932, 0, 0.7009], ["Ba", "2n", 0.3165, 0.5, 0.6772], ["Ba", "4o", 0.2049, 0.2214, 0.1989], ["Rh", "1a", 0, 0, 0], ["Pt", "2l", 0.5, 0.2436, 0.5], ["In", "1b", 0, 0.5, 0]], "relaxed_in": "r²SCAN", "starting_structure": "a calculated one from the Alexandria database"}, "ground_state": {"method": "r²SCAN", "program": "dft", "energy_above_hull_meV_per_atom": 64, "magnetic_order": "none"}, "notes_on_the_results": {"notes": ["The plasma frequency is 1.83 eV along b, 1.55 at 11° from [101] and 1.46 at 11° from [10−1], with a root mean square of 1.62. On their own k-mesh, these sums have 0.62 states per eV and atom at the Fermi level.", "The resistivity times λ is 41.3 × 10⁻¹⁶ Ω m² along b, 58.4 at 10° from [101] and 66.9 at 10° from [10−1], with a harmonic mean of 53.3.", "The remaining notes are on the crystal's structure and ground state.", "The crystal's structure is within 0.1 Å of space group Cmmm."]}, "run_times": {"this_property": ["r²SCAN single point with band energies, 10 runs (12 atoms, 96 k-points): from 15 s (bands at 48 k-points) to 1.8 min (bands at 1,054 k-points) on 16 vCPUs (AMD EPYC), summing to 9.0 min.", "BoltzTraP2, band interpolation and Boltzmann transport, 5 runs (12 atoms, 6 bands): from 2 s (48 irreducible k-points) to 17 s (2,107 irreducible k-points) on 4 vCPUs (Intel Xeon), summing to 26 s.", "Together these used 2.4 vCPU-hours."]}}